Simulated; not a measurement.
{"series": "Ions by the loss of Cl from WCl2X2, in the gas", "what_changes": "the ligand X", "about": "These values are gathered from the members' own records, and the series may have further members that aren't given here. A pair of members is compared in the methods that have both. The methods disagree on it if two put it in opposite orders, each by more than any stated margin, and it's otherwise too close to tell if one is within that margin. Signs are counted likewise. A percentage is null where the mean size is within the margin. Agreement between methods doesn't show that they're right.", "quantities": [{"quantity": "the threshold at 0 K of dissociative attachment, with the electron on what is lost, in eV", "methods_and_checks": ["A threshold is the least energy that an electron has to bring for the parts at rest, with no barrier or resonance calculated, and a negative one means that the step gives out energy. Single points in PySCF, in a triple-zeta basis with diffuse functions (quadruple zeta for CCSD(T)), on ωB97X-D3(BJ) structures, with a shared spin–orbit shift and, unless the value is vertical, zero-point energy. A member may never have been made. Each ion has the lowest form that any start reached. Other isomers weren't searched for, and may lie lower. Thresholds of attachment aren't checked against measurements."], "members": [{"member": "e⁻ + WH2Cl2 → WH2Cl + Cl⁻ (X = H)", "ωB97M-V": 0.88, "PBE0-D3(BJ)": 0.92, "r²SCAN-D4": 0.99, "B2GP-PLYP-D3(BJ)": 1.01, "CCSD(T)": 0.88}, {"member": "e⁻ + WF2Cl2 → WF2Cl + Cl⁻ (X = F)", "ωB97M-V": 0.15, "PBE0-D3(BJ)": 0.2, "r²SCAN-D4": 0.3, "B2GP-PLYP-D3(BJ)": 0.25, "CCSD(T)": 0.1}, {"member": "e⁻ + WCl2Br2 → WClBr2 + Cl⁻ (X = Br)", "ωB97M-V": 0.24, "PBE0-D3(BJ)": 0.37, "r²SCAN-D4": 0.49, "B2GP-PLYP-D3(BJ)": 0.47, "CCSD(T)": 0.25}], "agreement": {"margin": 0.05, "all methods": {"on_each_member's_sign": {"agree": 3, "disagree": 0}, "on_each_pair's_order": {"agree": 3, "disagree": 0}}, "PBE0-D3(BJ) against ωB97M-V": {"on_each_member's_sign": {"agree": 3, "disagree": 0}, "on_each_pair's_order": {"agree": 3, "disagree": 0}, "mean_difference": 0.0733, "mean_absolute_difference_as_percent_of_the_mean_size": 17.3, "mean_absolute_difference_in_changes_between_members_as_percent_of_their_mean_size": 12.3}, "r²SCAN-D4 against ωB97M-V": {"on_each_member's_sign": {"agree": 3, "disagree": 0}, "on_each_pair's_order": {"agree": 3, "disagree": 0}, "mean_difference": 0.17, "mean_absolute_difference_as_percent_of_the_mean_size": 40.2, "mean_absolute_difference_in_changes_between_members_as_percent_of_their_mean_size": 19.2}, "B2GP-PLYP-D3(BJ) against ωB97M-V": {"on_each_member's_sign": {"agree": 3, "disagree": 0}, "on_each_pair's_order": {"agree": 3, "disagree": 0}, "mean_difference": 0.153, "mean_absolute_difference_as_percent_of_the_mean_size": 36.2, "mean_absolute_difference_in_changes_between_members_as_percent_of_their_mean_size": 17.8}, "CCSD(T) against ωB97M-V": {"on_each_member's_sign": {"agree": 3, "disagree": 0}, "on_each_pair's_order": {"agree": 3, "disagree": 0}, "mean_difference": -0.0133, "mean_absolute_difference_as_percent_of_the_mean_size": 4.7, "mean_absolute_difference_in_changes_between_members_as_percent_of_their_mean_size": 8.2}}}, {"quantity": "the threshold at 0 K of dissociative ionisation, in eV", "methods_and_checks": ["A threshold is the least energy that an electron has to bring for the parts at rest, with no barrier or resonance calculated, and a negative one means that the step gives out energy. Single points in PySCF, in a triple-zeta basis with diffuse functions (quadruple zeta for CCSD(T)), on ωB97X-D3(BJ) structures, with a shared spin–orbit shift and, unless the value is vertical, zero-point energy. A member may never have been made. Each ion has the lowest form that any start reached. Other isomers weren't searched for, and may lie lower. The check that follows covers only the members that are marked as within it. On 16 measured thresholds of dissociative ionisation (of halomethanes, three hydrides and three carbonyls), ωB97M-V is off by a mean of 0.25 eV (2.1%), which passes the limit of 3% that was set beforehand, as do its trends."], "members": [{"member": "e⁻ + WH2Cl2 → WH2Cl⁺ + Cl + 2 e⁻ (X = H)", "ωB97M-V": 12.89, "PBE0-D3(BJ)": 12.87, "r²SCAN-D4": 12.98, "B2GP-PLYP-D3(BJ)": 12.89, "CCSD(T)": 12.83}, {"member": "e⁻ + WF2Cl2 → WF2Cl⁺ + Cl + 2 e⁻ (X = F)", "note": "The singlet of WF2Cl⁺ lies too close to its triplet to be sure of its spin.", "ωB97M-V": 12.15, "PBE0-D3(BJ)": 12.11, "r²SCAN-D4": 12.12, "B2GP-PLYP-D3(BJ)": 12.09, "CCSD(T)": 12.04}, {"member": "e⁻ + WCl2Br2 → WClBr2⁺ + Cl + 2 e⁻ (X = Br)", "note": "The singlet of WClBr2⁺ lies too close to its triplet to be sure of its spin.", "ωB97M-V": 11.98, "PBE0-D3(BJ)": 11.92, "r²SCAN-D4": 11.93, "B2GP-PLYP-D3(BJ)": 11.89, "CCSD(T)": 11.84}], "agreement": {"margin": 0.05, "all methods": {"on_each_member's_sign": {"agree": 3, "disagree": 0}, "on_each_pair's_order": {"agree": 3, "disagree": 0}}, "PBE0-D3(BJ) against ωB97M-V": {"on_each_member's_sign": {"agree": 3, "disagree": 0}, "on_each_pair's_order": {"agree": 3, "disagree": 0}, "mean_difference": -0.04, "mean_absolute_difference_as_percent_of_the_mean_size": 0.3, "mean_absolute_difference_in_changes_between_members_as_percent_of_their_mean_size": 4.4}, "r²SCAN-D4 against ωB97M-V": {"on_each_member's_sign": {"agree": 3, "disagree": 0}, "on_each_pair's_order": {"agree": 3, "disagree": 0}, "mean_difference": 0.00333, "mean_absolute_difference_as_percent_of_the_mean_size": 0.5, "mean_absolute_difference_in_changes_between_members_as_percent_of_their_mean_size": 15.4}, "B2GP-PLYP-D3(BJ) against ωB97M-V": {"on_each_member's_sign": {"agree": 3, "disagree": 0}, "on_each_pair's_order": {"agree": 3, "disagree": 0}, "mean_difference": -0.05, "mean_absolute_difference_as_percent_of_the_mean_size": 0.4, "mean_absolute_difference_in_changes_between_members_as_percent_of_their_mean_size": 9.9}, "CCSD(T) against ωB97M-V": {"on_each_member's_sign": {"agree": 3, "disagree": 0}, "on_each_pair's_order": {"agree": 3, "disagree": 0}, "mean_difference": -0.103, "mean_absolute_difference_as_percent_of_the_mean_size": 0.8, "mean_absolute_difference_in_changes_between_members_as_percent_of_their_mean_size": 8.8}}}, {"quantity": "the threshold at 0 K of dissociative attachment, with the electron on what remains, in eV", "methods_and_checks": ["A threshold is the least energy that an electron has to bring for the parts at rest, with no barrier or resonance calculated, and a negative one means that the step gives out energy. Single points in PySCF, in a triple-zeta basis with diffuse functions (quadruple zeta for CCSD(T)), on ωB97X-D3(BJ) structures, with a shared spin–orbit shift and, unless the value is vertical, zero-point energy. A member may never have been made. Each ion has the lowest form that any start reached. Other isomers weren't searched for, and may lie lower. Thresholds of attachment aren't checked against measurements."], "members": [{"member": "e⁻ + WH2Cl2 → WH2Cl⁻ + Cl (X = H)", "ωB97M-V": 2.94, "PBE0-D3(BJ)": 2.89, "r²SCAN-D4": 3.06, "B2GP-PLYP-D3(BJ)": 3.05, "CCSD(T)": 2.8}, {"member": "e⁻ + WF2Cl2 → WF2Cl⁻ + Cl (X = F)", "ωB97M-V": 2.39, "PBE0-D3(BJ)": 2.55, "r²SCAN-D4": 2.68, "B2GP-PLYP-D3(BJ)": 2.41, "CCSD(T)": 2.22}, {"member": "e⁻ + WCl2Br2 → WClBr2⁻ + Cl (X = Br)", "ωB97M-V": 1.79, "PBE0-D3(BJ)": 1.93, "r²SCAN-D4": 2.17, "B2GP-PLYP-D3(BJ)": 2.08, "CCSD(T)": 1.75}], "agreement": {"margin": 0.05, "all methods": {"on_each_member's_sign": {"agree": 3, "disagree": 0}, "on_each_pair's_order": {"agree": 3, "disagree": 0}}, "PBE0-D3(BJ) against ωB97M-V": {"on_each_member's_sign": {"agree": 3, "disagree": 0}, "on_each_pair's_order": {"agree": 3, "disagree": 0}, "mean_difference": 0.0833, "mean_absolute_difference_as_percent_of_the_mean_size": 4.9, "mean_absolute_difference_in_changes_between_members_as_percent_of_their_mean_size": 18.3}, "r²SCAN-D4 against ωB97M-V": {"on_each_member's_sign": {"agree": 3, "disagree": 0}, "on_each_pair's_order": {"agree": 3, "disagree": 0}, "mean_difference": 0.263, "mean_absolute_difference_as_percent_of_the_mean_size": 11.1, "mean_absolute_difference_in_changes_between_members_as_percent_of_their_mean_size": 22.6}, "B2GP-PLYP-D3(BJ) against ωB97M-V": {"on_each_member's_sign": {"agree": 3, "disagree": 0}, "on_each_pair's_order": {"agree": 3, "disagree": 0}, "mean_difference": 0.14, "mean_absolute_difference_as_percent_of_the_mean_size": 5.9, "mean_absolute_difference_in_changes_between_members_as_percent_of_their_mean_size": 23.5}, "CCSD(T) against ωB97M-V": {"on_each_member's_sign": {"agree": 3, "disagree": 0}, "on_each_pair's_order": {"agree": 3, "disagree": 0}, "mean_difference": -0.117, "mean_absolute_difference_as_percent_of_the_mean_size": 4.9, "mean_absolute_difference_in_changes_between_members_as_percent_of_their_mean_size": 11.3}}}]}